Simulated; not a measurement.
{"material": "amorphous La₂Si₂O₇", "defect": "interstitial N", "method": "These results are calculated by density functional theory, in the hybrid HSE06 unless a key names another functional. The film is modelled by 6 periodic cells, with no surface, which were chosen from 8 for a low energy, a wide gap and few dangling bonds. First the learned potential PET-MAD-S 1.6 quenched them from the melt at about 70 K/ps, with springs to keep hot anions from pairing. r²SCAN then aged each by keeping whichever of over 100 local disturbances lowered it, and r²SCAN+rVV10 relaxed it to zero stress. Plain r²SCAN then relaxed its atoms once more. Each site is a random hollow of a cell. The film only relaxes about the defect, and isn't melted or annealed with it, so an impurity that was there during growth may be bonded otherwise. The search can move the defect by a bond or more, and to another place at each charge. Our plane-wave PAW DFT code relaxed each charge at fixed volume and spin, first in r²SCAN (500 eV) from distorted starts and from the neighbouring charges' structures, and then in HSE06 (450 eV) from the best of those, at Γ. Spin–orbit coupling and zero-point motion are left out. Charged cells have Kumagai and Oba's correction, and vertical levels that of Gake et al., both in our own code, with the film's dielectric constants from perturbation theory in r²SCAN, at Γ in one to three of its cells.", "known_error": "In our tests, mostly on vacancies, H and main-group guests in oxides and nitrides, a site's thermodynamic level in HSE06 moved by 0.05 eV in VASP at the same structures (root mean square), by 0.2 in a cell four times as large, and by 0.2 with 60% more starts, which moved a mean of six sites by 0.1. Most hardly moved, and a few by 1 eV or more. Those starts moved HSE06's vertical levels by 0.4 eV, and formation energies in both HSE06 and r²SCAN by 0.2, apart from two sites in Si₃N₄. Where we compared them, HSE06's gaps of such cells lay from about 1.5 eV under measured ones (SiO₂ and AlN) to about 1 over (Nb₂O₅), so whether a level near an edge is in a real film's gap isn't settled.", "check_against_measurements": "In HSE06, eleven vertical levels in amorphous oxides were 0.9 eV from measured absorption, photoemission and detrapping energies (root mean square), which misses our bar of 0.6, though an absorption also has the attraction that these leave out. The error in a change was 1.2 eV, against 2.1 for predicting none. HSE06's thermodynamic levels in two silicate glasses failed against redox potentials in melts: under 80% of pairs were in order, and changes were worse than predicting none. A melt compensates each charge and these cells don't, and the errors follow the defect's charge, by about 1 eV for each unit.", "definitions": "A level is the Fermi level at which two relaxed charges are equal in energy, whatever barrier lies between them. A vertical level keeps the atoms of its first charge, and has no attraction between electron and hole. Each method's edges are its own highest filled and lowest empty levels of the same cell with nothing added. They can be tail states, and they and the film's own traps can lie on the miscoordinated atoms that a fast quench leaves. U is the level at which a charge gains an electron less that at which it loses one. It is given only at sites where every carrier is on or beside the defect, so its mean needn't be the difference of the mean levels. A carrier counts as spread if under about half of it lies in a sphere of 15 atoms' volume. So small a cell can't hold a shallow, hydrogen-like state. A state with no unpaired electron is spin-restricted. Each method has its own state of each charge, which is the lowest that it found, except that one with a spread carrier has to be 0.7 eV lower to count, and one with a carrier trapped elsewhere 0.5 eV. Charges that weren't tried can be lower, as the film itself can trap further carriers. A bond is any contact within 0.45 Å of the covalent radii's sum that no third atom bridges at over 80°. Formation energies have the Fermi level at the method's own valence edge, and exchange atoms with N₂ molecules. They leave out what the glass itself gained, where undoing the defect shows a gain. An atom's spin or share is that in its Voronoi cell.", "charges_tried": ["+1", "0", "−1", "−2", "−3"], "site": "1 of 6", "place_angstrom": [5.58, 1.84, 6.83], "the_host_cells_atoms_by_number_of_bonds_in_r2scan": {"La": {"6": 1, "7": 9, "8": 8, "9": 2}, "O": {"2": 4, "3": 41, "4": 25}, "Si": {"4": 20}}, "structure_before_relaxing_made_from_the_r2scan_host": {"lattice_angstrom": [[11.653, -0.298, -0.091], [-0.302, 11.568, 0.179], [-0.093, 0.178, 11.72]], "positions_angstrom": {"La1": [3.05, 7.36, 1.51], "La2": [6.47, 0.7, 4.07], "La3": [3.47, 11.09, 6.94], "La4": [6.36, 5.7, 11.92], "La5": [8.95, 8.42, 9.09], "La6": [4.01, 3.7, 6.88], "La7": [3.03, 3.12, 10.58], "La8": [7.84, 4.84, 3.77], "La9": [9.63, 1.43, 6.59], "La10": [5.71, 7.01, 6.27], "La11": [9.17, 8.69, 0.76], "La12": [8.57, 8.97, 4.64], "La13": [1.83, 1.69, 4.44], "La14": [5.5, 8.92, 10.52], "La15": [0.8, 5.25, 5.15], "La16": [1.0, 9.19, 10.08], "La17": [8.25, 2.03, 0.75], "La18": [0.55, 9.43, 4.1], "La19": [9.4, 4.16, 9.6], "La20": [11.39, 0.55, 10.9], "O21": [3.84, 5.47, 2.42], "O22": [8.76, 4.33, 6.16], "O23": [4.44, 1.96, 8.68], "O24": [2.73, 4.1, 4.5], "O25": [10.22, 10.45, 3.8], "O26": [8.05, 2.73, 8.0], "O27": [0.82, 5.03, 11.79], "O28": [10.61, 6.12, 10.33], "O29": [3.31, 9.56, 11.32], "O30": [4.71, 10.83, 9.09], "O31": [1.0, 10.98, 5.93], "O32": [3.72, 4.87, 9.14], "O33": [5.69, 11.17, 6.44], "O34": [7.97, -0.02, 8.05], "O35": [0.23, 3.85, 2.39], "O36": [10.78, 2.97, 7.98], "O37": [6.52, 0.99, 10.16], "O38": [7.56, 9.22, 2.39], "O39": [1.23, 7.6, 6.42], "O40": [7.45, 6.61, 2.19], "O41": [8.63, 6.14, 8.18], "O42": [8.06, 11.12, 5.7], "O43": [10.46, 9.49, 10.63], "O44": [6.14, 7.95, 4.11], "O45": [10.28, 7.98, 2.83], "O46": [1.17, 2.32, 9.37], "O47": [5.41, 7.98, 1.34], "O48": [3.39, 6.13, 6.46], "O49": [8.51, 0.49, 2.81], "O50": [10.4, 10.99, 7.6], "O51": [1.55, 3.96, 7.16], "O52": [1.65, 11.4, 3.25], "O53": [1.45, 2.31, 0.5], "O54": [10.66, 6.03, 1.2], "O55": [1.34, 11.13, 11.65], "O56": [3.66, 11.09, 1.59], "O57": [4.09, 11.18, 4.22], "O58": [7.81, 4.11, 11.17], "O59": [0.66, 1.55, 6.87], "O60": [7.17, 2.53, 5.49], "O61": [6.12, 1.41, 1.72], "O62": [10.69, 6.03, 6.61], "O63": [3.95, 0.71, 10.83], "O64": [10.16, -0.5, 1.01], "O65": [0.85, 6.93, 3.27], "O66": [4.82, 3.41, 0.33], "O67": [7.3, 9.07, 7.2], "O68": [8.18, 6.73, 5.61], "O69": [11.04, 1.25, 2.76], "O70": [9.22, 3.16, 2.77], "O71": [10.53, 2.89, 11.73], "O72": [5.28, 4.91, 4.62], "O73": [1.35, 10.97, 8.48], "O74": [6.67, 3.88, 2.0], "O75": [4.08, 6.75, 11.0], "O76": [11.21, 8.07, 8.29], "O77": [10.62, 8.46, 5.73], "O78": [5.19, 7.18, 8.74], "O79": [3.65, 8.7, 6.68], "O80": [7.6, 7.63, 10.94], "O81": [2.58, 7.3, 8.74], "O82": [3.49, 1.66, 5.88], "O83": [9.09, 1.1, 10.24], "O84": [4.41, 2.93, 3.01], "O85": [7.55, 10.25, 10.46], "O86": [6.26, 4.59, 7.09], "O87": [11.2, 2.86, 4.73], "O88": [2.76, 9.1, 3.09], "O89": [10.27, 5.47, 3.82], "O90": [0.98, 7.61, 11.83], "Si91": [9.04, 5.86, 6.67], "Si92": [5.41, 2.85, 1.72], "Si93": [0.38, 3.47, 0.78], "Si94": [0.31, 11.45, 7.35], "Si95": [5.01, 0.74, 9.56], "Si96": [6.53, 7.95, 2.53], "Si97": [10.01, -0.03, 2.56], "Si98": [7.11, 10.66, 6.96], "Si99": [7.39, 3.51, 6.77], "Si100": [7.89, 0.19, 9.69], "Si101": [11.33, 7.54, 6.81], "Si102": [3.9, 6.44, 9.42], "Si103": [0.68, 2.85, 7.93], "Si104": [2.75, 7.46, 7.09], "Si105": [-0.1, 6.41, 11.7], "Si106": [10.93, 6.48, 2.76], "Si107": [3.11, 10.69, 3.06], "Si108": [4.08, 4.46, 3.64], "Si109": [2.93, 11.05, 11.85], "Si110": [10.71, 2.8, 3.18], "N111": [5.58, 1.84, 6.83]}}, "gap_in_hse06_ev": 6.17, "gap_in_r2scan_ev": 4.92, "levels": [{"charges": "+1/0", "above_valence_edge_in_hse06_ev": 2.69, "below_conduction_edge_in_hse06_ev": 3.48, "above_valence_edge_in_r2scan_ev": 1.92}, {"charges": "0/−1", "above_valence_edge_in_hse06_ev": 2.9, "below_conduction_edge_in_hse06_ev": 3.26, "above_valence_edge_in_r2scan_ev": 2.07}, {"charges": "−1/−2", "above_valence_edge_in_hse06_ev": 4.41, "below_conduction_edge_in_hse06_ev": 1.76, "above_valence_edge_in_r2scan_ev": 3.57}, {"charges": "−2/−3", "above_valence_edge_in_hse06_ev": 3.31, "below_conduction_edge_in_hse06_ev": 2.85, "above_valence_edge_in_r2scan_ev": 2.46}, {"charges": "−1/−3", "above_valence_edge_in_hse06_ev": 3.86, "below_conduction_edge_in_hse06_ev": 2.31, "above_valence_edge_in_r2scan_ev": 3.02}], "vertical_levels": [{"from_charge": "+1", "to_charge": "0", "above_valence_edge_in_hse06_ev": 4.34, "below_conduction_edge_in_hse06_ev": 1.82}, {"from_charge": "0", "to_charge": "+1", "above_valence_edge_in_hse06_ev": -0.02, "below_conduction_edge_in_hse06_ev": 6.18, "notes_on_hse06": ["Here it lies within the valence band."]}, {"from_charge": "0", "to_charge": "−1", "above_valence_edge_in_hse06_ev": 4.54, "below_conduction_edge_in_hse06_ev": 1.62}, {"from_charge": "−1", "to_charge": "0", "above_valence_edge_in_hse06_ev": 1.12, "below_conduction_edge_in_hse06_ev": 5.04}, {"from_charge": "−2", "to_charge": "−1", "above_valence_edge_in_hse06_ev": 1.34, "below_conduction_edge_in_hse06_ev": 4.83}, {"from_charge": "−2", "to_charge": "−3", "above_valence_edge_in_hse06_ev": 4.93, "below_conduction_edge_in_hse06_ev": 1.23}, {"from_charge": "−3", "to_charge": "−2", "above_valence_edge_in_hse06_ev": 1.78, "below_conduction_edge_in_hse06_ev": 4.39}], "u_by_charge_in_hse06_ev": {"0": 0.21, "−1": 1.51, "−2": -1.1}, "states_in_hse06": [{"charge": "+1", "unpaired_electrons": 2, "carriers": "on or beside the defect", "lowest_of_the_charges_tried_at_fermi_levels": "below 2.69 eV", "formation_energy_in_hse06_ev": 0.84, "formation_energy_in_r2scan_ev": 1.47, "correction_included_in_hse06_ev": 0.19, "bonds_of_the_added_N": "O at 1.25, La at 2.63, La at 2.67 Å", "new_bonds_between_anions": ["O82–N111 at 1.25 Å"], "atoms_with_most_spin": [{"atom": "N111", "spin": 1.36}, {"atom": "O82", "spin": 0.47, "from_the_added_atom_angstrom": 1.2, "bonds": "N at 1.25, La at 2.48, La at 2.54, La at 2.59 Å"}], "other_minima": [{"uncorrected_energy_over_this_in_hse06_ev": 0.64, "unpaired_electrons": 2}, {"uncorrected_energy_over_this_in_hse06_ev": 0.72, "unpaired_electrons": 0}], "unpaired_electrons_tried_in_either_method": [0, 2], "starts": {"HSE06": 3, "r²SCAN": 24}, "largest_force_ev_per_angstrom": 0.041, "relaxed_positions_of_atoms_that_moved_over_0.15_angstrom": {"La3": [3.54, 10.83, 6.88], "La6": [3.99, 3.86, 7.07], "La13": [1.59, 1.67, 4.28], "O21": [3.58, 5.52, 2.58], "O24": [2.68, 3.97, 4.62], "O31": [1.05, 11.08, 5.83], "O33": [5.75, 10.94, 6.39], "O50": [10.54, 11.11, 7.58], "O51": [1.54, 4.06, 7.27], "O59": [0.87, 1.62, 6.84], "O60": [7.38, 2.45, 5.45], "O67": [7.45, 9.01, 7.22], "O73": [1.47, 10.88, 8.35], "Si94": [0.43, 11.51, 7.29], "N111": [4.7, 1.83, 5.55]}}, {"charge": "0", "unpaired_electrons": 1, "carriers": "on or beside the defect", "lowest_of_the_charges_tried_at_fermi_levels": "above 2.69 eV and below 2.90 eV", "formation_energy_in_hse06_ev": 3.53, "formation_energy_in_r2scan_ev": 3.39, "bonds_of_the_added_N": "O at 1.32, Si at 1.79, La at 2.94 Å", "new_bonds_between_anions": ["O60–N111 at 1.32 Å"], "atoms_with_most_spin": [{"atom": "N111", "spin": 0.56}, {"atom": "O60", "spin": 0.36, "from_the_added_atom_angstrom": 1.3, "bonds": "N at 1.32, La at 2.40, La at 2.51 Å"}], "unpaired_electrons_tried_in_either_method": [1, 3], "starts": {"HSE06": 1, "r²SCAN": 22}, "largest_force_ev_per_angstrom": 0.04, "relaxed_positions_of_atoms_that_moved_over_0.15_angstrom": {"La2": [6.53, 0.44, 3.97], "O21": [3.76, 5.56, 2.51], "O26": [8.08, 2.79, 8.16], "O33": [5.71, 10.83, 6.34], "O60": [7.02, 2.72, 4.54], "O67": [7.45, 9.01, 7.27], "Si99": [7.35, 3.54, 6.97], "N111": [6.99, 2.25, 5.78]}}, {"charge": "−1", "unpaired_electrons": 0, "carriers": "on or beside the defect", "lowest_of_the_charges_tried_at_fermi_levels": "above 2.90 eV and below 3.86 eV", "formation_energy_in_hse06_ev": 6.43, "formation_energy_in_r2scan_ev": 5.46, "correction_included_in_hse06_ev": 0.07, "bonds_of_the_added_N": "O at 1.47, Si at 1.74, La at 2.52, La at 2.52 Å", "new_bonds_between_anions": ["O60–N111 at 1.47 Å"], "other_minima": [{"uncorrected_energy_over_this_in_hse06_ev": 0.35, "unpaired_electrons": 0}], "unpaired_electrons_tried_in_either_method": [0, 2], "starts": {"HSE06": 3, "r²SCAN": 27}, "largest_force_ev_per_angstrom": 0.015, "relaxed_positions_of_atoms_that_moved_over_0.15_angstrom": {"La9": [9.46, 1.55, 6.51], "O22": [8.66, 4.32, 6.29], "O26": [7.98, 2.96, 8.35], "O33": [5.66, 10.93, 6.38], "O49": [8.52, 0.46, 2.66], "O60": [7.88, 2.48, 4.71], "O70": [9.32, 3.23, 2.58], "O86": [6.18, 4.69, 7.21], "Si99": [7.32, 3.57, 7.05], "N111": [7.11, 2.25, 5.94]}}, {"charge": "−2", "unpaired_electrons": 1, "carriers": "on or beside the defect", "formation_energy_in_hse06_ev": 10.83, "formation_energy_in_r2scan_ev": 9.04, "correction_included_in_hse06_ev": 0.34, "bonds_of_the_added_N": "Si at 1.71, La at 2.61, La at 2.68, La at 2.76 Å", "atoms_with_most_spin": [{"atom": "N111", "spin": 0.82}], "other_minima": [{"uncorrected_energy_over_this_in_hse06_ev": 0.15, "unpaired_electrons": 1}], "unpaired_electrons_tried_in_either_method": [1], "starts": {"HSE06": 2, "r²SCAN": 22}, "largest_force_ev_per_angstrom": 0.018, "relaxed_positions_of_atoms_that_moved_over_0.15_angstrom": {"La2": [6.63, 0.61, 4.17], "La3": [3.85, 11.13, 6.84], "La5": [9.03, 8.06, 9.25], "La6": [3.84, 3.59, 6.91], "La8": [7.97, 4.77, 3.86], "La9": [9.61, 1.92, 6.35], "La10": [5.65, 6.77, 6.19], "La13": [1.62, 1.63, 4.6], "La16": [0.98, 9.36, 10.01], "La19": [9.2, 4.06, 9.55], "La20": [11.36, 0.61, 10.7], "O21": [3.61, 5.45, 2.43], "O22": [9.26, 4.27, 5.97], "O23": [4.5, 2.09, 8.87], "O26": [7.99, 2.75, 7.81], "O27": [0.78, 5.01, 11.62], "O28": [10.5, 6.06, 10.25], "O31": [0.69, 10.92, 6.07], "O33": [6.09, 10.5, 6.23], "O35": [0.25, 3.85, 2.23], "O36": [10.74, 2.85, 8.24], "O38": [7.46, 9.23, 2.52], "O41": [8.65, 5.92, 8.12], "O42": [8.41, 11.31, 5.86], "O43": [10.41, 9.11, 10.8], "O46": [1.36, 2.31, 9.29], "O50": [11.13, 10.96, 8.71], "O51": [1.33, 3.95, 7.09], "O52": [1.67, 11.4, 3.41], "O53": [1.39, 2.31, 0.34], "O54": [10.76, 6.11, 1.1], "O56": [3.57, 11.2, 1.64], "O59": [0.44, 1.5, 6.95], "O60": [7.47, 2.67, 5.18], "O61": [6.14, 1.42, 1.87], "O67": [7.99, 9.09, 7.3], "O72": [5.14, 5.0, 4.58], "O73": [1.93, 10.95, 8.32], "O80": [7.48, 7.57, 11.02], "O82": [3.01, 1.56, 6.18], "O86": [6.18, 4.46, 6.93], "O87": [11.26, 2.89, 4.59], "O89": [10.39, 5.45, 3.7], "O90": [1.05, 7.55, 11.57], "Si91": [9.16, 5.71, 6.61], "Si93": [0.34, 3.47, 0.63], "Si94": [0.56, 11.47, 7.6], "Si98": [7.48, 10.6, 7.02], "Si99": [6.83, 2.99, 6.71], "Si105": [-0.1, 6.43, 11.54], "Si110": [10.77, 2.81, 3.04], "N111": [5.66, 1.77, 6.49]}}, {"charge": "−3", "unpaired_electrons": 0, "lowest_of_the_charges_tried_at_fermi_levels": "above 3.86 eV", "formation_energy_in_hse06_ev": 14.14, "formation_energy_in_r2scan_ev": 11.5, "correction_included_in_hse06_ev": 0.92, "bonds_of_the_added_N": "Si at 1.67, La at 2.32, La at 2.87, La at 2.98, La at 3.17 Å", "other_minima": [{"uncorrected_energy_over_this_in_hse06_ev": 0.12, "unpaired_electrons": 0}], "unpaired_electrons_tried_in_either_method": [0], "starts": {"HSE06": 2, "r²SCAN": 13}, "largest_force_ev_per_angstrom": 0.033, "relaxed_positions_of_atoms_that_moved_over_0.15_angstrom": {"La8": [8.01, 4.47, 3.85], "La9": [9.48, 1.6, 6.52], "O22": [8.69, 4.37, 6.33], "O26": [7.96, 2.88, 8.16], "O33": [5.65, 11.01, 6.37], "O34": [7.87, 0.08, 7.97], "O41": [8.68, 6.28, 8.22], "O49": [8.47, 0.44, 2.61], "O57": [4.01, 11.31, 4.21], "O60": [9.35, 2.49, 4.45], "O70": [9.39, 3.33, 2.25], "O71": [10.59, 2.83, 11.57], "O86": [6.21, 4.78, 7.24], "O87": [11.7, 2.92, 4.61], "Si99": [7.24, 3.57, 6.89], "Si110": [10.58, 2.75, 3.3], "N111": [6.81, 2.57, 5.63]}}]}